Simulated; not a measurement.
{"step": "O2* → 2 O*", "covered_by": "acac*, 3 in the cell, or 1.9 a nm²", "abbreviations": {"acac": "acetylacetonate, C5H7O2"}, "face": "Rh(111)", "about": "Part of a network of reactions for the thermal atomic layer deposition of Rh on itself. The slab was cut from the crystal at rev-vdW-DF2's lattice (a = 3.811 Å), and is 6.6 Å thick, with its lowest 50% of atoms held. In rev-vdW-DF2's tests of this slab with Cl, CO and an adatom, a finer k-mesh than the energies' moved an energy of adsorption by up to 0.01 eV (0.6%), a wider cell (where the site was the same) by 0.04 eV (2.1%), and more held layers by 0.06 eV (3.0%), where the percentages are of those energies' mean size. The clean slab has no moment in rev-vdW-DF2, but r²SCAN+rVV10 has a magnetic state that is 3 meV an atom lower, which isn't used.", "method": "Plane-wave PAW DFT in our DFT code. rev-vdW-DF2 made the structures and vibrations, from starts that learned potentials proposed, and r²SCAN+rVV10, optB88-vdW and RPBE are single points on those structures. optB88-vdW is close kin to rev-vdW-DF2, so their agreement shows little. RPBE has no dispersion, so it binds large fragments too weakly, to the slab and to each other. A star marks what is adsorbed. Energies are electronic, with no zero-point energy unless they say so. PET-MAD ran with D3 dispersion. The slab is Rh100, with its lowest 50 atoms held, in a cell of 1.57 nm² by 25 Å, with a dipole correction. Its k-mesh is 2×2 shifted for structures and 3×3 for energies, which are extrapolated from a Gaussian smearing of 0.2 eV. Each energy had a search for lower electronic states. rev-vdW-DF2's also tested for a magnet, and the other methods have spin only where it found one. In a bond or a structure the slab's atoms are marked (s) and the layer's (l), and z is from the slab's highest atom under the layer alone. Atoms count as bonded within 1.22 times the sum of their covalent radii plus 0.1 Å, and hollows of different stacking aren't told apart. Wavenumbers are with the slab held still, so by the reduced mass the stretch of a bond to one of its atoms is too low, by up to about half where that atom is much the lighter. The layer is held still too, so the stretch of a heavy atom's bond to one of its light atoms can be several times too low. The layer's copies are spectators, and whatever the equation names is added to them. Every structure has that same count, which stay whole on the slab but are arranged anew, and its energy is taken against the layer alone, as its own search arranged it, which needn't be the lowest way. What is added can squeeze the spectators into the rest of a small cell, which can cost more than on a wide face at this coverage. Only a metal atom that is added, bare or in a complex, may bond to spectators, and not if one of its ligands is their like. Any other bond to one counts as another species, and so as another step. Whether such a layer would form, or last at a process's temperature, isn't tested here. Each reactant and product is at its lowest found, in a cell of its own with the whole layer. But O2* was sought by landing the free molecule, so a lower form may lie behind a barrier. A path may pass through such a form, and the values still count from the given one.", "the_layer_alone_in_rev-vdW-DF2": {"copies_by_their_bonds": {"C to 1 Rh (×3); O to 1 Rh; O to 2 Rh": 3}}, "search": "The learned potential PET-MAD began 18 scans and 40 guesses with the bonds half made, tried tops in 112 further arrangements of the spectators, and refined the lowest. DFT tried 3 of its lowest paths, and a lower one may exist. Moves between sites, of the spectators too, are taken to be faster than the step.", "known_errors": ["Against 15 barriers of small molecules on Ru, Rh, Ir and NiAl, derived from measurements (three are those of functionals that match molecular beams, one of them RPBE), the mean absolute error was 0.41 eV (46% of the mean size) in rev-vdW-DF2, 0.50 (55%) in r²SCAN+rVV10, 0.35 (39%) in optB88-vdW and 0.16 (18%) in RPBE. On average rev-vdW-DF2 put the 7 from the gas 0.56 eV (77%) too low, the 5 splittings on the surface 0.29 eV (31%) too low and the 3 recombinations 0.28 eV (22%) too high. In rev-vdW-DF2, 29 differences between them of over 0.2 eV (0.87 on average) were 58% off, and 86% had the right sign. So rev-vdW-DF2 missed our pass mark (0.2 eV and 25%, with differences under 50% off and 85% right in sign). RPBE met it. Trends between faces are barely tested. No measured case had a halogen, a precursor or a large ligand, or was on Mo or a silicide.", "That check is of clean faces. Among spectators only two values were checked, water's binding among O on Ru and CO's barrier to burning among O on Rh (with 0.44 of a layer, against the measured 0.5), and the mean absolute error was 0.18 eV (20% of the mean size) in rev-vdW-DF2, 0.33 (37%) in r²SCAN+rVV10, 0.18 (21%) in optB88-vdW and 0.27 (30%) in RPBE. These are too few for a pass.", "A lower arrangement may exist. A fragment that is no step's reactant has seldom had such a start.", "Of 161 random states and tops on covered faces, a search twice as long from another seed found one lower by over 0.1 eV for 29 (18%), by 1.12 eV at most, and only a higher one for 25. It found one for 1 of the 2 that had none.", "In 14 random cases with no spin in the narrower cells, VASP's r²SCAN+rVV10 gave the saddles' heights over their two ends within 0.008 eV of this program's on average (1.0% of their mean size), and 0.04 eV at worst."], "outcome": "The top is a saddle that was converged on DFT's forces, with a negative curvature along its mode. DFT relaxations from its two sides gave the structures before and after it. Those could stop at 0.05 eV/Å, so either may be a shelf and no true minimum.", "top_above_the_reactants_eV": {"covered": {"rev-vdW-DF2": 0.08, "r²SCAN+rVV10": 0.17, "optB88-vdW": 0.07, "RPBE": 0.11, "range": "0.10 eV, 93% of their mean size (0.10 eV without RPBE)"}}, "top_above_the_free_molecule_eV": {"covered": {"rev-vdW-DF2": -1.72, "r²SCAN+rVV10": -1.64, "optB88-vdW": -1.8, "RPBE": -0.81, "range": "0.99 eV, 66% of their mean size (0.16 eV without RPBE)", "signs": "agree"}, "clean": {"rev-vdW-DF2": -1.61, "r²SCAN+rVV10": -1.56, "optB88-vdW": -1.66, "RPBE": -0.81}}, "top_above_the_products_eV": {"covered": {"rev-vdW-DF2": 2.62, "r²SCAN+rVV10": 2.88, "optB88-vdW": 2.56, "RPBE": 2.44, "range": "0.44 eV, 17% of their mean size (0.32 eV without RPBE)"}, "clean": {"rev-vdW-DF2": 2.81, "r²SCAN+rVV10": 3.08, "optB88-vdW": 2.8, "RPBE": 2.69}}, "reaction_energy_eV": {"covered": {"rev-vdW-DF2": -2.53, "r²SCAN+rVV10": -2.71, "optB88-vdW": -2.48, "RPBE": -2.33, "range": "0.38 eV, 15% of their mean size (0.23 eV without RPBE)", "signs": "agree"}}, "rise_of_the_top_from_the_clean_face_eV": {"rev-vdW-DF2": -0.11, "r²SCAN+rVV10": -0.08, "optB88-vdW": -0.15, "RPBE": 0.0, "range": "0.15 eV, of values near zero (0.07 eV without RPBE)", "signs": "too near zero to tell"}, "rates": {"about": "By transition-state theory, at kT/h over the highest in free energy of the top and the two sides, with no tunnelling, diffusion or count of equivalent paths. Where two fragments meet, a constant is per site, and is to be multiplied by both coverages. The adsorbate's atoms vibrate harmonically on a rigid slab, with imaginary modes and those under 50 cm⁻¹ raised to that, which understates the entropy of what is loosely bound. They leave out the layer's own vibrations and the entropy of its arrangements.", "°C": [200, 300, 400], "forward": {"rev-vdW-DF2_zero_point_change_to_the_top_eV": -0.03, "rev-vdW-DF2_prefactor_over_the_top_at_300_°C_per_s": "7.9e+12", "log10_rate_constant_per_s": {"rev-vdW-DF2": [12.3, 12.4, 12.5], "r²SCAN+rVV10": [11.4, 11.7, 11.9], "optB88-vdW": [12.4, 12.5, 12.6], "RPBE": [12.0, 12.2, 12.3], "range": [1.0, 0.8, 0.7], "range_without_RPBE": [1.0, 0.8, 0.7]}}, "backward": {"rev-vdW-DF2_zero_point_change_to_the_top_eV": -0.04, "rev-vdW-DF2_prefactor_over_the_top_at_300_°C_per_s": "1.8e+13", "log10_rate_constant_per_s": {"rev-vdW-DF2": [-14.3, -9.4, -6.0], "r²SCAN+rVV10": [-17.0, -11.7, -7.9], "optB88-vdW": [-13.6, -8.9, -5.5], "RPBE": [-12.4, -7.8, -4.7], "range": [4.6, 3.9, 3.2], "range_without_RPBE": [3.4, 2.8, 2.4]}}, "from_the_gas": {"about": "Of an ideal gas that is trapped at every collision, and then either leaves or takes this step, on 15 sites a nm². It assumes a free way to where the path begins, which may be a ready hole in the layer, so the real chance may be orders of magnitude lower.", "collisions_per_site_and_s_at_10_Pa": [14000.0, 13000.0, 12000.0], "log10_chance_per_collision_if_the_way_in_is_free": {"rev-vdW-DF2": [0.0, 0.0, 0.0], "r²SCAN+rVV10": [0.0, 0.0, 0.0], "optB88-vdW": [0.0, 0.0, 0.0], "RPBE": [0.0, 0.0, 0.0], "range": [0.0, 0.0, 0.0], "range_without_RPBE": [0.0, 0.0, 0.0]}}}, "in_rev-vdW-DF2": {"apart": {"O2*": "O to 1 Rh; O to 2 Rh", "O*": "O to 3 Rh"}, "along_the_path": {"before": {"eV_against_the_top_on_the_structures_mesh": -0.09, "parting_O1–O2_Å": 1.44, "bonded": "O to 1 Rh; O to 2 Rh"}, "top": {"eV_against_the_top_on_the_structures_mesh": 0.0, "parting_O1–O2_Å": 1.67, "bonded": "O to 1 Rh; O to 2 Rh"}, "after": {"eV_against_the_top_on_the_structures_mesh": -2.27, "parting_O1–O2_Å": 2.92, "bonded": "O to 3 Rh (×2)"}}, "at_the_top": {"bonds_to_the_slab_Å": {"O1–Rh(s)": [1.87], "O2–Rh(s)": [2.03, 2.04]}, "bader_charge_e": -0.94, "bader_charges_e": {"O1": -0.44, "O2": -0.5}, "work_function_eV": {"the_layer_alone": 4.37, "with_it": 4.51}, "wavenumbers_cm-1": "399i 151 235 255 459 545", "to_the_nearest_spectators_Å": ["O1–H(l) 2.82", "O2–H(l) 2.85", "O1–O(l) 3.27"], "structure_Å": "O1 0.00 0.00 1.71; O2 0.06 1.65 1.44; Rh(s) 0.06 -0.59 -0.07; Rh(s) -1.27 1.79 -0.10; Rh(s) 1.38 1.79 -0.09; H(l) 2.68 -0.37 2.50; H(l) 0.03 4.27 2.58; O(l) -1.63 -2.83 1.90"}}, "notes": ["Some of the clean face's values are from a cell of another width."], "doubts": ["The barrier to getting through the layer from the gas has no estimate here, and may be what limits this step."], "run_times": ["a search for a fragment's layers with the learned potential PET-MAD (226 atoms): 5,466 s on 16 vCPUs (AMD EPYC).", "anneals by molecular dynamics, and relaxations with a learned potential, and not DFT (142 atoms): 129 s on one shared H100.", "relaxations with a learned potential, and not DFT (142 atoms): 2 s on one shared H100.", "rev-vdW-DF2 relaxation of a slab in our DFT code, 5 runs (142 atoms): 173 to 307 s each on 16 vCPUs (AMD EPYC).", "a run of our DFT code that needed more memory, 2 runs (142 to 144 atoms): 953 to 1,348 s each on 16 vCPUs (AMD EPYC).", "rev-vdW-DF2 single point on a slab in our DFT code, with a search for lower electronic states, 2 runs (142 to 144 atoms): 484 to 647 s each on 32 vCPUs (AMD EPYC).", "a search for a fragment's poses with the learned potential PET-MAD (102 atoms): 197 s on 16 vCPUs (AMD EPYC).", "a search for a step's saddles with the learned potential PET-MAD, 2 runs (102 to 144 atoms): 371 to 1,519 s each on 16 vCPUs (AMD EPYC).", "a search for a fragment's poses among spectators with the learned potential PET-MAD (144 atoms): 346 s on 16 vCPUs (AMD EPYC).", "rev-vdW-DF2 search for a saddle and its ends in our DFT code, with the learned potential PET-MAD choosing the steps (144 atoms): 2,980 s on 16 vCPUs (AMD EPYC).", "rev-vdW-DF2 single point on a slab in our DFT code, with a search for lower electronic states, 2 runs (142 atoms): 87 to 978 s each on 16 vCPUs (AMD EPYC).", "r²SCAN+rVV10 single point on a slab in our DFT code, with a search for lower electronic states, 2 runs (142 to 144 atoms): 491 to 516 s each on 16 vCPUs (AMD EPYC).", "optB88-vdW single point on a slab in our DFT code, with a search for lower electronic states, 2 runs (142 to 144 atoms): 153 to 162 s each on 16 vCPUs (AMD EPYC).", "RPBE single point on a slab in our DFT code, with a search for lower electronic states, 2 runs (142 to 144 atoms): 142 to 143 s each on 16 vCPUs (AMD EPYC).", "rev-vdW-DF2 force constants of an adsorbate by finite differences in our DFT code (144 atoms): 465 s on 16 vCPUs (AMD EPYC)."]}